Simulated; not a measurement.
{"formula": "CdZn4Te4S", "space_group": "Imm2", "property": "dielectric response", "method": {"name": "r²SCAN perturbation theory for the field, and r²SCAN+rVV10 finite displacements for the vibrations, at 0 K", "program": "dft", "known_error": "In our tests against measurements, in r²SCAN, electronic permittivities of main-group and closed-shell compounds were typically 4% too high (65 crystals), and static ones under 20 were 4% off (85, mostly measured at room temperature)."}, "notes": ["The indices and the reflectance, at normal incidence, hold well below the gap and above the vibrations, and the polarisability is by Clausius and Mossotti's relation. A single permittivity is a mean over directions, and the single index and the reflectance follow from the mean electronic permittivity. The principal indices are listed lowest first, and the birefringence is their spread.", "Tensors have x along a and y in the plane of a and b, and a Born tensor is that of the atom at its site's listed position, with a row for each direction of the field. An element's sites are numbered in the structure's order.", "The listed frequencies are harmonic, at Γ and transverse, with each degenerate set given once. Stability away from Γ wasn't calculated.", "The static permittivity is for a cell that keeps its shape, so it leaves out any part from a piezoelectric strain.", "The values leave out spin–orbit coupling.", "The remaining notes are on the crystal's structure and ground state.", "The gap in r²SCAN+rVV10 is typically 20 to 30% too narrow, by our tests.", "With spin–orbit coupling a gap in r²SCAN+rVV10 is usually too narrow, so it needn't be nearer the real one than the gap without."], "structure": {"cell": {"a": 4.276, "b": 21.19, "c": 6.039}, "sites": [["Cd", "2a", 0, 0, 0], ["Zn", "4d", 0, 0.2031, 0.0543], ["Zn", "4d", 0, 0.4078, 0.0528], ["Te", "4d", 0, 0.1009, 0.3018], ["Te", "4d", 0, 0.3045, 0.3023], ["S", "2b", 0, 0.5, 0.2638]], "relaxed_in": "r²SCAN+rVV10", "starting_structure": "a calculated one, made by putting other elements into a structure from the Materials Project or the Crystallography Open Database and relaxing it with the learned potential PET-OMat"}, "values": {"static_permittivity": 10.3, "electronic_permittivity": 7.39, "ionic_permittivity": 2.87, "refractive_index": 2.72, "principal_refractive_indices": [2.703, 2.727, 2.728], "birefringence": 0.025, "reflectance_below_the_gap": 0.214, "electronic_polarisability_Å3_per_formula_unit": 44.5, "static_permittivity_tensor": [[10.2, 0, 0], [0, 10.3, 0], [0, 0, 10.3]], "electronic_permittivity_tensor": [[7.44, 0, 0], [0, 7.31, 0], [0, 0, 7.44]], "born_charges_e": [{"site": "Cd", "mean": 2.3, "tensor": [[2.14, 0, 0], [0, 2.38, 0], [0, 0, 2.36]]}, {"site": "Zn1", "mean": 1.95, "tensor": [[1.98, 0, 0], [0, 1.87, -0.08], [0, 0.07, 1.98]]}, {"site": "Zn2", "mean": 2.07, "tensor": [[2.09, 0, 0], [0, 2.11, 0], [0, -0.03, 2.01]]}, {"site": "Te1", "mean": -1.92, "tensor": [[-1.94, 0, 0], [0, -1.85, -0.03], [0, 0.08, -1.98]]}, {"site": "Te2", "mean": -1.93, "tensor": [[-1.99, 0, 0], [0, -1.87, 0.06], [0, 0.1, -1.92]]}, {"site": "S", "mean": -2.62, "tensor": [[-2.43, 0, 0], [0, -2.89, 0], [0, 0, -2.55]]}], "infrared_active_frequencies_cm-1": [45, 55, 62, 62, 69, 72, 104, 112, 141, 149, 153, 164, 169, 173, 178, 178, 181, 189, 190, 193, 248, 274, 306], "permittivity_that_each_adds": [0.01, 0.01, 0.04, 0.0, 0.03, 0.0, 0.01, 0.02, 0.11, 0.11, 0.04, 0.08, 0.16, 0.42, 0.18, 0.0, 0.7, 0.01, 0.12, 0.22, 0.21, 0.2, 0.19], "other_optical_frequencies_cm-1": [42, 55, 179, 180], "highest_polar_longitudinal_frequency_cm-1": 319}, "ground_state": {"method": "r²SCAN+rVV10", "program": "dft", "energy_above_hull_meV_per_atom": 28, "magnetic_order": "none"}, "notes_on_the_results": {"notes": ["Of the 2.87 that the ions add to the mean permittivity, 0.70 comes from the vibration at 181 cm⁻¹ (kinetic energy 65% Zn and 34% Te) and 0.42 from that at 173 cm⁻¹ (67% Zn and 33% Te). The lowest vibration that adds 0.1 or more is at 141 cm⁻¹ (68% Te and 22% Cd), and adds 0.11. The polar vibrations' mean frequency, weighted by what each adds and taken over inverse squares, is 184 cm⁻¹. That leaves out those under 104 cm⁻¹, which together add only 0.10.", "The lowest optical vibration's kinetic energy is 64% Te and 36% Zn, and the highest one's 81% S and 18% Zn."]}, "run_times": {"this_property": ["r²SCAN+rVV10 finite-difference Γ-point phonons with their ground state (10 atoms, 64 k-points): 94 s on 16 vCPUs (AMD EPYC).", "r²SCAN DFPT permittivity and Born charges with their ground state (10 atoms, 64 k-points, 432-point k-mesh for the density and further k-points of its own for the field's response): 1.8 min on 16 vCPUs (AMD EPYC).", "Together these used 54 vCPU-minutes."]}}